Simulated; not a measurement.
{"formula": "Sc3Cu4Zn2", "space_group": "C2/m", "property": "orbital make-up of the electronic states", "method": {"name": "r²SCAN, with Löwdin's projections of the states", "program": "our DFT code", "known_error": "In our tests on 61 crystals, our DFT code and VASP agreed within 0.05 eV on a centre and 1 point on a share nine times in ten, but another choice of orbitals often changes a share by 10 to 60% of itself, and typically moves a centre by 0.1 eV, or by 0.3 for an early metal's d and 0.7 for a metal's p."}, "notes": ["Our DFT code projects the states on free atoms' orbitals, made orthogonal by Löwdin's method, and our own script averages over energy, so counts and shares are approximate.", "A shell's centre is the mean energy of the middle 80% of its filled states, over all its element's atoms, and its marks are the means around their 10% and 90% points. Its count includes its share of the bonds, so a formally empty shell has one too.", "In our tests against measurement (in arXiv:1505.05245 and arXiv:2007.11150), r²SCAN put the d states of Zn and Cd 1.6 to 3.2 eV too high.", "Energies are from the Fermi level, and states are counted down to −12 eV, or −17 for Sc 3d and Zn 3d. A shell may have gaps between its marks, so its centre is a mean and needn't be a level. Weight in a distant band can pull a mark far out, and the centre too.", "Densities of states are of both spins, and are converged to about 5%, except beside narrow peaks and in dips. Those at the Fermi level are averaged over about 0.1 eV, so beside a steep edge they take in its tail.", "The rest of the states lies in shells that aren't named, such as most elements' outer s, or in no orbital, as between the atoms. Most metals' empty p shells aren't projected on, so their neighbours' counts and shares take in part of that weight.", "The d shell of Sc is wide enough to take in part of the neighbours' states, so its weight in the filled states and at the Fermi level can be too high."], "values": {"filled_shells": {"Sc 3d": {"electrons_per_atom": 2.0, "centre_eV": -1.86, "lower_mark_eV": -4.8, "upper_mark_eV": -0.2}, "Cu 3d": {"electrons_per_atom": 9.7, "centre_eV": -3.45, "lower_mark_eV": -4.2, "upper_mark_eV": -2.7}, "Zn 3d": {"electrons_per_atom": 9.9, "centre_eV": -7.36, "lower_mark_eV": -7.5, "upper_mark_eV": -7.1}}, "states_at_the_fermi_level_per_eV_per_atom": 0.63, "mean_states_per_eV_per_atom_in_ranges_from_the_fermi_level": {"−1.5 to 0 eV": 0.51, "−0.3 to 0 eV": 0.62, "0 to 0.3 eV": 0.6, "0 to 1.5 eV": 0.72}, "shares_at_the_fermi_level_percent": {"Sc 3d": 61, "Cu 3d": 7, "the rest": 31}, "states_at_the_fermi_level_per_eV_per_atom_of_its_element": {"Sc 3d": 1.17, "Cu 3d": 0.1, "Zn 3d": 0.014}}, "structure": {"cell": {"a": 8.78, "b": 4.182, "c": 7.974, "beta": 97.94}, "sites": [["Sc", "2a", 0, 0, 0], ["Sc", "4i", 0.3706, 0, 0.6154], ["Cu", "4i", 0.0699, 0, 0.6423], ["Cu", "4i", 0.2847, 0, 0.9224], ["Zn", "4i", 0.3042, 0, 0.2355]], "relaxed_in": "r²SCAN", "starting_structure": "a calculated one from the Alexandria database"}, "ground_state": {"method": "r²SCAN", "program": "our DFT code", "energy_above_hull_meV_per_atom": 61, "magnetic_order": "none"}, "notes_on_the_results": {"notes": ["Within 1.5 eV of the Fermi level the density of states, per eV and atom and averaged over about 0.1 eV, is highest (0.94) at +0.95 eV. Within 1.5 eV of the Fermi level it is lowest (0.41) at −1.25 eV."]}, "run_times": {"this_property": ["Our DFT code, r²SCAN single point with density of states (9 atoms, 500 k-points, 2,601-point k-mesh for the density of states): 56 s on 16 vCPUs (Intel Xeon)."]}}